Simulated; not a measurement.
{"series": "Ge on B's site in different crystals, at a charge of +1, as a scatterer of heat", "what_changes": "the host, in order of its own conductivity", "about": "These values are gathered from the members' own records, and the series may have further members that aren't given here. A pair of members is compared in the methods that have both. The methods disagree on it if two put it in opposite orders, each by more than any stated margin, and it's otherwise too close to tell if one is within that margin. Signs are counted likewise. A percentage is null where the mean size is within the margin. Agreement between methods doesn't show that they're right.", "quantities": [{"quantity": "the thermal resistivity that 1e20 defects per cm³ add at 300 K, in m K/kW", "methods_and_checks": ["Each value is from VASP's force constants in that method, our T-matrix for one defect, and phono3py's Boltzmann equation, with our own sum over the three lowest branches. HSE06 and PBEsol take part of their force constants from r²SCAN, so the three aren't independent. Scattering by free carriers is left out, and for dopants that give them the measured added resistivity is typically four times r²SCAN's. For other impurities r²SCAN's is typically off by a factor of 1.6, either way. Both missed our pass mark of 1.5. Defects nearly always lower the conductivity, so the tally of signs says little here."], "members": [{"member": "BP", "r²SCAN": 4.04, "HSE06": 3.79, "PBEsol": 4.03}, {"member": "cubic BN", "r²SCAN": 1.76, "HSE06": 1.66, "PBEsol": 1.7}, {"member": "BAs", "r²SCAN": 4.7, "HSE06": 4.52, "PBEsol": 4.57}], "agreement": {"all methods": {"on_each_member's_sign": {"agree": 3, "disagree": 0}, "on_each_pair's_order": {"agree": 3, "disagree": 0}}, "HSE06 against r²SCAN": {"on_each_member's_sign": {"agree": 3, "disagree": 0}, "on_each_pair's_order": {"agree": 3, "disagree": 0}, "mean_difference": -0.177, "mean_absolute_difference_as_percent_of_the_mean_size": 5.0, "mean_absolute_difference_in_changes_between_members_as_percent_of_their_mean_size": 5.1}, "PBEsol against r²SCAN": {"on_each_member's_sign": {"agree": 3, "disagree": 0}, "on_each_pair's_order": {"agree": 3, "disagree": 0}, "mean_difference": -0.0667, "mean_absolute_difference_as_percent_of_the_mean_size": 1.9, "mean_absolute_difference_in_changes_between_members_as_percent_of_their_mean_size": 4.1}}}, {"quantity": "the fall in the conductivity, as a mean over directions, at 300 K with 1e20 defects per cm³, in per cent", "methods_and_checks": ["Each value is from VASP's force constants in that method, our T-matrix for one defect, and phono3py's Boltzmann equation, with our own sum over the three lowest branches. HSE06 and PBEsol take part of their force constants from r²SCAN, so the three aren't independent. Scattering by free carriers is left out, and for dopants that give them the measured added resistivity is typically four times r²SCAN's. For other impurities r²SCAN's is typically off by a factor of 1.6, either way. Both missed our pass mark of 1.5. Defects nearly always lower the conductivity, so the tally of signs says little here."], "members": [{"member": "BP", "r²SCAN": 64.6, "HSE06": 66.1, "PBEsol": 65.7}, {"member": "cubic BN", "r²SCAN": 58.1, "HSE06": 59.3, "PBEsol": 58.9}, {"member": "BAs", "r²SCAN": 87.2, "HSE06": 88.0, "PBEsol": 85.1}], "agreement": {"margin": 1.0, "all methods": {"on_each_member's_sign": {"agree": 3, "disagree": 0}, "on_each_pair's_order": {"agree": 3, "disagree": 0}}, "HSE06 against r²SCAN": {"on_each_member's_sign": {"agree": 3, "disagree": 0}, "on_each_pair's_order": {"agree": 3, "disagree": 0}, "mean_difference": 1.17, "mean_absolute_difference_as_percent_of_the_mean_size": 1.7, "mean_absolute_difference_in_changes_between_members_as_percent_of_their_mean_size": 2.4}, "PBEsol against r²SCAN": {"on_each_member's_sign": {"agree": 3, "disagree": 0}, "on_each_pair's_order": {"agree": 3, "disagree": 0}, "mean_difference": -0.0667, "mean_absolute_difference_as_percent_of_the_mean_size": 1.9, "mean_absolute_difference_in_changes_between_members_as_percent_of_their_mean_size": 11.0}}}, {"quantity": "the guest's mean stiffness against being moved alone, as a change in per cent from that of the atom that it replaces", "methods_and_checks": ["Each value is from VASP's force constants in that method, our T-matrix for one defect, and phono3py's Boltzmann equation, with our own sum over the three lowest branches. HSE06 and PBEsol take part of their force constants from r²SCAN, so the three aren't independent. Scattering by free carriers is left out, and for dopants that give them the measured added resistivity is typically four times r²SCAN's. For other impurities r²SCAN's is typically off by a factor of 1.6, either way. Both missed our pass mark of 1.5."], "members": [{"member": "BP", "r²SCAN": 17.0, "HSE06": 13.0, "PBEsol": 11.0}, {"member": "cubic BN", "r²SCAN": 47.0, "HSE06": 43.0, "PBEsol": 41.0}, {"member": "BAs", "r²SCAN": 17.0, "HSE06": 14.0, "PBEsol": 12.0}], "agreement": {"margin": 2.0, "all methods": {"on_each_member's_sign": {"agree": 3, "disagree": 0}, "on_each_pair's_order": {"agree": 2, "disagree": 0, "too_close_to_tell": 1}}, "HSE06 against r²SCAN": {"on_each_member's_sign": {"agree": 3, "disagree": 0}, "on_each_pair's_order": {"agree": 2, "disagree": 0, "too_close_to_tell": 1}, "mean_difference": -3.67, "mean_absolute_difference_as_percent_of_the_mean_size": 13.6, "mean_absolute_difference_in_changes_between_members_as_percent_of_their_mean_size": 3.3}, "PBEsol against r²SCAN": {"on_each_member's_sign": {"agree": 3, "disagree": 0}, "on_each_pair's_order": {"agree": 2, "disagree": 0, "too_close_to_tell": 1}, "mean_difference": -5.67, "mean_absolute_difference_as_percent_of_the_mean_size": 21.0, "mean_absolute_difference_in_changes_between_members_as_percent_of_their_mean_size": 3.3}}}]}